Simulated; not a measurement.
{"series": "Ions by the loss of O from GeO(OH)ₙ, in the gas", "what_changes": "the number of OH ligands, n", "about": "These values are gathered from the members' own records, and the series may have further members that aren't given here. A pair of members is compared in the methods that have both. The methods disagree on it if two put it in opposite orders, each by more than any stated margin, and it's otherwise too close to tell if one is within that margin. Signs are counted likewise. A percentage is null where the mean size is within the margin. Agreement between methods doesn't show that they're right.", "quantities": [{"quantity": "the threshold at 0 K of dissociative attachment, with the electron on what is lost, in eV", "methods_and_checks": ["A threshold is the least energy that an electron has to bring for the parts at rest, with no barrier or resonance calculated, and a negative one means that the step gives out energy. Single points in PySCF, in a triple-zeta basis with diffuse functions (quadruple zeta for CCSD(T)), on ωB97X-D3(BJ) structures, with a shared spin–orbit shift and, unless the value is vertical, zero-point energy. A member may never have been made. Each ion has the lowest form that any start reached. Other isomers weren't searched for, and may lie lower. Thresholds of attachment aren't checked against measurements."], "members": [{"member": "e⁻ + GeO → Ge + O⁻", "note": "One determinant may give only part of the spin–orbit lowering of the free Ge, so thresholds that produce it may be too high.", "ωB97M-V": 5.16, "PBE0-D3(BJ)": 5.09, "r²SCAN-D4": 5.26, "B2GP-PLYP-D3(BJ)": 5.42, "CCSD(T)": 5.4}, {"member": "e⁻ + GeO(OH) → Ge(OH) + O⁻", "ωB97M-V": 2.56, "PBE0-D3(BJ)": 2.7, "r²SCAN-D4": 2.85, "B2GP-PLYP-D3(BJ)": 2.56, "CCSD(T)": 2.73}, {"member": "e⁻ + GeO(OH)2 → Ge(OH)2 + O⁻", "ωB97M-V": 1.86, "PBE0-D3(BJ)": 2.02, "r²SCAN-D4": 2.11, "B2GP-PLYP-D3(BJ)": 2.13, "CCSD(T)": 2.19}], "agreement": {"margin": 0.05, "all methods": {"on_each_member's_sign": {"agree": 3, "disagree": 0}, "on_each_pair's_order": {"agree": 3, "disagree": 0}}, "PBE0-D3(BJ) against ωB97M-V": {"on_each_member's_sign": {"agree": 3, "disagree": 0}, "on_each_pair's_order": {"agree": 3, "disagree": 0}, "mean_difference": 0.0767, "mean_absolute_difference_as_percent_of_the_mean_size": 3.9, "mean_absolute_difference_in_changes_between_members_as_percent_of_their_mean_size": 7.0}, "r²SCAN-D4 against ωB97M-V": {"on_each_member's_sign": {"agree": 3, "disagree": 0}, "on_each_pair's_order": {"agree": 3, "disagree": 0}, "mean_difference": 0.213, "mean_absolute_difference_as_percent_of_the_mean_size": 6.7, "mean_absolute_difference_in_changes_between_members_as_percent_of_their_mean_size": 5.8}, "B2GP-PLYP-D3(BJ) against ωB97M-V": {"on_each_member's_sign": {"agree": 3, "disagree": 0}, "on_each_pair's_order": {"agree": 3, "disagree": 0}, "mean_difference": 0.177, "mean_absolute_difference_as_percent_of_the_mean_size": 5.5, "mean_absolute_difference_in_changes_between_members_as_percent_of_their_mean_size": 8.2}, "CCSD(T) against ωB97M-V": {"on_each_member's_sign": {"agree": 3, "disagree": 0}, "on_each_pair's_order": {"agree": 3, "disagree": 0}, "mean_difference": 0.247, "mean_absolute_difference_as_percent_of_the_mean_size": 7.7, "mean_absolute_difference_in_changes_between_members_as_percent_of_their_mean_size": 4.8}}}, {"quantity": "the threshold at 0 K of dissociative ionisation, in eV", "methods_and_checks": ["A threshold is the least energy that an electron has to bring for the parts at rest, with no barrier or resonance calculated, and a negative one means that the step gives out energy. Single points in PySCF, in a triple-zeta basis with diffuse functions (quadruple zeta for CCSD(T)), on ωB97X-D3(BJ) structures, with a shared spin–orbit shift and, unless the value is vertical, zero-point energy. A member may never have been made. Each ion has the lowest form that any start reached. Other isomers weren't searched for, and may lie lower. The check that follows covers only the members that are marked as within it. On 16 measured thresholds of dissociative ionisation (of halomethanes, three hydrides and three carbonyls), ωB97M-V is off by a mean of 0.25 eV (2.1%), which passes the limit of 3% that was set beforehand, as do its trends."], "members": [{"member": "e⁻ + GeO → Ge⁺ + O + 2 e⁻", "ωB97M-V": 14.28, "PBE0-D3(BJ)": 14.29, "r²SCAN-D4": 14.71, "B2GP-PLYP-D3(BJ)": 14.51, "CCSD(T)": 14.59}, {"member": "e⁻ + GeO(OH) → Ge(OH)⁺ + O + 2 e⁻", "ωB97M-V": 10.8, "PBE0-D3(BJ)": 10.98, "r²SCAN-D4": 11.31, "B2GP-PLYP-D3(BJ)": 10.75, "CCSD(T)": 10.99}, {"member": "e⁻ + GeO(OH)2 → Ge(OH)2⁺ + O + 2 e⁻", "ωB97M-V": 13.04, "PBE0-D3(BJ)": 12.97, "r²SCAN-D4": 13.11, "B2GP-PLYP-D3(BJ)": 13.18, "CCSD(T)": 13.37}], "agreement": {"margin": 0.05, "all methods": {"on_each_member's_sign": {"agree": 3, "disagree": 0}, "on_each_pair's_order": {"agree": 3, "disagree": 0}}, "PBE0-D3(BJ) against ωB97M-V": {"on_each_member's_sign": {"agree": 3, "disagree": 0}, "on_each_pair's_order": {"agree": 3, "disagree": 0}, "mean_difference": 0.04, "mean_absolute_difference_as_percent_of_the_mean_size": 0.7, "mean_absolute_difference_in_changes_between_members_as_percent_of_their_mean_size": 7.2}, "r²SCAN-D4 against ωB97M-V": {"on_each_member's_sign": {"agree": 3, "disagree": 0}, "on_each_pair's_order": {"agree": 3, "disagree": 0}, "mean_difference": 0.337, "mean_absolute_difference_as_percent_of_the_mean_size": 2.6, "mean_absolute_difference_in_changes_between_members_as_percent_of_their_mean_size": 12.6}, "B2GP-PLYP-D3(BJ) against ωB97M-V": {"on_each_member's_sign": {"agree": 3, "disagree": 0}, "on_each_pair's_order": {"agree": 3, "disagree": 0}, "mean_difference": 0.107, "mean_absolute_difference_as_percent_of_the_mean_size": 1.1, "mean_absolute_difference_in_changes_between_members_as_percent_of_their_mean_size": 8.0}, "CCSD(T) against ωB97M-V": {"on_each_member's_sign": {"agree": 3, "disagree": 0}, "on_each_pair's_order": {"agree": 3, "disagree": 0}, "mean_difference": 0.277, "mean_absolute_difference_as_percent_of_the_mean_size": 2.2, "mean_absolute_difference_in_changes_between_members_as_percent_of_their_mean_size": 4.0}}}, {"quantity": "the threshold at 0 K of dissociative attachment, with the electron on what remains, in eV", "methods_and_checks": ["A threshold is the least energy that an electron has to bring for the parts at rest, with no barrier or resonance calculated, and a negative one means that the step gives out energy. Single points in PySCF, in a triple-zeta basis with diffuse functions (quadruple zeta for CCSD(T)), on ωB97X-D3(BJ) structures, with a shared spin–orbit shift and, unless the value is vertical, zero-point energy. A member may never have been made. Each ion has the lowest form that any start reached. Other isomers weren't searched for, and may lie lower. Thresholds of attachment aren't checked against measurements."], "members": [{"member": "e⁻ + GeO → Ge⁻ + O", "ωB97M-V": 5.47, "PBE0-D3(BJ)": 5.15, "r²SCAN-D4": 5.32, "B2GP-PLYP-D3(BJ)": 5.63, "CCSD(T)": 5.52}, {"member": "e⁻ + GeO(OH) → Ge(OH)⁻ + O", "ωB97M-V": 3.5, "PBE0-D3(BJ)": 3.4, "r²SCAN-D4": 3.6, "B2GP-PLYP-D3(BJ)": 3.39, "CCSD(T)": 3.51}, {"member": "e⁻ + GeO(OH)2 → Ge(OH)2⁻ + O", "ωB97M-V": 3.29, "PBE0-D3(BJ)": 3.25, "r²SCAN-D4": 3.42, "B2GP-PLYP-D3(BJ)": 3.46, "CCSD(T)": 3.53}], "agreement": {"margin": 0.05, "all methods": {"on_each_member's_sign": {"agree": 3, "disagree": 0}, "on_each_pair's_order": {"agree": 2, "disagree": 1}}, "PBE0-D3(BJ) against ωB97M-V": {"on_each_member's_sign": {"agree": 3, "disagree": 0}, "on_each_pair's_order": {"agree": 3, "disagree": 0}, "mean_difference": -0.153, "mean_absolute_difference_as_percent_of_the_mean_size": 3.8, "mean_absolute_difference_in_changes_between_members_as_percent_of_their_mean_size": 12.8}, "r²SCAN-D4 against ωB97M-V": {"on_each_member's_sign": {"agree": 3, "disagree": 0}, "on_each_pair's_order": {"agree": 3, "disagree": 0}, "mean_difference": 0.0267, "mean_absolute_difference_as_percent_of_the_mean_size": 3.1, "mean_absolute_difference_in_changes_between_members_as_percent_of_their_mean_size": 12.8}, "B2GP-PLYP-D3(BJ) against ωB97M-V": {"on_each_member's_sign": {"agree": 3, "disagree": 0}, "on_each_pair's_order": {"agree": 2, "disagree": 1}, "mean_difference": 0.0733, "mean_absolute_difference_as_percent_of_the_mean_size": 3.6, "mean_absolute_difference_in_changes_between_members_as_percent_of_their_mean_size": 12.8}, "CCSD(T) against ωB97M-V": {"on_each_member's_sign": {"agree": 3, "disagree": 0}, "on_each_pair's_order": {"agree": 2, "disagree": 0, "too_close_to_tell": 1}, "mean_difference": 0.1, "mean_absolute_difference_as_percent_of_the_mean_size": 2.4, "mean_absolute_difference_in_changes_between_members_as_percent_of_their_mean_size": 10.6}}}]}